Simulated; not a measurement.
{"formula": "LiTi2O4", "space_group": "Fd-3m", "property": "the electronic and static permittivities, Born charges and optical vibrations at Γ", "method": {"name": "the dielectric response, starting from the crystal as relaxed in HSEsol", "program": "Our DFT code for the ground state", "in_general": "Perturbation theory gives the electronic permittivity and, except in most magnets, the Born charges. Where it can't take the ground state's functional, another stands in. Harmonic vibrations give the ions' part. Against measurements, r²SCAN's electronic permittivity was typically 5% off (HSE06's 2%), at worst 31% high or 66% low, and the top frequency 3%. Across 120 crystals, r²SCAN's static permittivity was typically 4% off below 20, and 21% above. Our DFT code gives the electrons' response and force constants. A repeat uses VASP. Our own scripts take slopes where runs give only forces or Berry phases, impose symmetry and sum rules, find the modes, and apply Gonze and Lee's formulas."}, "structure": {"origin_choice": 2, "cell": {"a": 8.351}, "sites": [["Li", "8a", 0.125, 0.125, 0.125], ["Ti", "16d", 0.5, 0.5, 0.5], ["O", "32e", 0.2631, 0.2631, 0.2631]], "relaxed_in": "HSEsol", "starting_structure": "a measured one from the Crystallography Open Database"}, "values": {"electronic_permittivity": null, "static_permittivity": null, "refractive_index": null, "birefringence": null, "lowest_optical_vibration_at_Γ_in_cm⁻¹": null, "highest_vibration_at_Γ_without_the_longitudinal_shift_in_cm⁻¹": null, "highest_vibration_at_Γ_with_the_longitudinal_shift_in_cm⁻¹": null}, "notes_on_the_results": {"notes": ["Permittivity: no result. Its electrons found their state only from a start with a U, so the response's own runs could settle in another."]}}